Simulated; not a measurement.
{"formula": "Bi3SbO7", "space_group": "P-1", "property": "Seebeck coefficient against doping and temperature", "of": {"carriers": "electrons"}, "method": {"name": "Boltzmann equation at a constant relaxation time, on r²SCAN's bands with spin–orbit coupling", "program": "The DFT code and BoltzTraP2 26.3.1", "known_error": "In our only tests with gaps over 1 eV in r²SCAN, on three oxides and TiCoSb, whose gaps reach 2.2 eV, it fell short of all 14 measured coefficients, typically by a third."}, "notes": ["BoltzTraP2 interpolated the bands from 283 k-points that symmetry leaves distinct, and misses further points near the edges by about 1 meV.", "Each mass is that of one parabolic band with as many electrons and the same conductivity or Seebeck coefficient.", "The values without an axis are for grains of all orientations side by side. In so low a symmetry the axes are the conductivity's principal ones, which are found anew at each doping and temperature.", "While one sign of carrier conducts, the coefficient depends on how the relaxation time changes with energy, and not on its length. The second set of values has scattering in proportion to the density of states, which in doped crystals missed measurements by more, nearly always falling short, and sometimes had the wrong sign.", "The highest power factor is sought among the dopings of 10¹⁷ to 10²¹ per cm³ that give the coefficient the carriers' own sign, and leave the Fermi level within 0.5 eV of the gap.", "Doping only moves the Fermi level in the static crystal's bands, which is crude at 10²¹ per cm³. Phonon drag and polarons are left out, and whether the crystal can be so doped or so heated isn't calculated.", "The remaining notes are on the crystal's structure and ground state.", "With spin–orbit coupling a gap in r²SCAN is usually too narrow, so it needn't be nearer the real one than the gap without."], "values": {"net_doping_per_cm3": [1e+18, 1e+19, 1e+20, 1e+21], "seebeck_coefficient_microvolt_per_K": {"300 K": [-558, -362, -177, -48], "600 K": [-650, -452, -258, -89], "900 K": [-698, -500, -303, -119]}, "seebeck_coefficient_with_scattering_by_density_of_states_microvolt_per_K": {"300 K": [-494, -298, -120, -18], "600 K": [-588, -391, -199, -46], "900 K": [-642, -444, -249, -73]}, "seebeck_coefficient_by_axis_microvolt_per_K": {"best conducting": {"300 K": [-567, -371, -187, -51], "600 K": [-658, -460, -266, -89], "900 K": [-700, -502, -305, -114]}, "second": {"300 K": [-551, -354, -169, -48], "600 K": [-644, -446, -253, -89], "900 K": [-696, -498, -302, -122]}, "third": {"300 K": [-549, -352, -166, -35], "600 K": [-639, -441, -247, -90], "900 K": [-696, -498, -302, -130]}}, "conductivity_over_relaxation_time_1e18_per_ohm_m_s": {"300 K": [0.026, 0.26, 2.5, 17], "600 K": [0.021, 0.21, 2.0, 15], "900 K": [0.017, 0.17, 1.6, 13]}, "conductivity_over_relaxation_time_by_axis_1e18_per_ohm_m_s": {"best conducting": {"300 K": [0.037, 0.37, 3.6, 28], "600 K": [0.032, 0.31, 3.1, 24], "900 K": [0.026, 0.26, 2.5, 20]}, "second": {"300 K": [0.029, 0.29, 2.6, 16], "600 K": [0.021, 0.21, 2.0, 15], "900 K": [0.017, 0.17, 1.6, 13]}, "third": {"300 K": [0.014, 0.13, 1.2, 6.4], "600 K": [0.0098, 0.097, 0.92, 6.1], "900 K": [0.0076, 0.075, 0.73, 5.6]}}, "fermi_level_above_the_conduction_band_bottom_eV": {"300 K": [-0.1, -0.04, 0.03, 0.17], "600 K": [-0.27, -0.15, -0.02, 0.15], "900 K": [-0.46, -0.28, -0.1, 0.13]}, "conductivity_mass_in_electron_masses": {"300 K": [1.1, 1.1, 1.1, 1.7], "600 K": [1.3, 1.4, 1.4, 1.9], "900 K": [1.7, 1.7, 1.7, 2.2]}, "seebeck_mass_in_electron_masses": {"300 K": [1.7, 1.7, 1.7, 1.6], "600 K": [1.7, 1.7, 1.7, 1.6], "900 K": [1.6, 1.6, 1.6, 1.5]}, "highest_power_factor_over_relaxation_time_1e10_W_per_m_K2_s": {"300 K": 8.1, "600 K": 17, "900 K": 22}, "doping_at_that_power_factor_per_cm3": {"300 K": 2e+20, "600 K": 3e+20, "900 K": 5e+20}, "seebeck_coefficient_at_that_power_factor_microvolt_per_K": {"300 K": -146, "600 K": -168, "900 K": -178}, "gap_of_these_bands_eV": 2.59}, "structure": {"cell": {"a": 6.643, "b": 7.032, "c": 7.62, "alpha": 73.5, "beta": 89.24, "gamma": 75.84}, "sites": [["Bi", "2i", 0.2611, 0.543, 0.3678], ["Bi", "2i", 0.2647, 0.4962, 0.8777], ["Bi", "2i", 0.4883, 0.009, 0.2557], ["Sb", "1a", 0, 0, 0], ["Sb", "1b", 0, 0, 0.5], ["O", "2i", 0.0942, 0.9279, 0.2687], ["O", "2i", 0.1118, 0.7026, 0.6189], ["O", "2i", 0.1141, 0.7017, 0.0355], ["O", "2i", 0.2738, 0.0576, 0.524], ["O", "2i", 0.2741, 0.0499, 0.9424], ["O", "2i", 0.4703, 0.3775, 0.1839], ["O", "2i", 0.4722, 0.3381, 0.6371]], "relaxed_in": "r²SCAN", "starting_structure": "a measured one from the Crystallography Open Database"}, "ground_state": {"method": "r²SCAN", "program": "dft", "energy_above_hull_meV_per_atom": 0, "magnetic_order": "none"}, "notes_on_the_results": {"notes": ["The bands have a gap of 2.59 eV, against a gap of 2.84 eV without spin–orbit coupling.", "Within 0.3 eV of their bottom, the conduction bands have minima at a point near k = (0.27, 0.38, −0.04) (2 valleys) and at the zone-boundary point k = (0, 0.5, 0) (one valley, 0.21 eV higher). Here k is in the reciprocal axes of the conventional cell. Valleys with a barrier of under 15 meV between them count as one.", "The remaining notes are on the crystal's structure and ground state.", "Without spin–orbit coupling, a wide gap in r²SCAN of an oxide of Bi is typically within about 10% of the measured edge of absorption."]}, "run_times": {"this_property": ["r²SCAN+SOC single point with band energies, 4 runs (22 atoms, 36 k-points): from 38 s (bands at 7 k-points) to 1.9 min (bands at 125 k-points) on 16 vCPUs (Intel Xeon), summing to 4.7 min.", "BoltzTraP2, band interpolation and Boltzmann transport (22 atoms, 13 bands, 283 irreducible k-points): 4 s on 4 vCPUs (AMD EPYC).", "BoltzTraP2, band interpolation and search for valleys (22 atoms, 13 bands, 283 irreducible k-points): 2 s on 4 vCPUs (AMD EPYC).", "Together these used 76 vCPU-minutes."]}}